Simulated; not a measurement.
{"formula": "Ba6PtAs2N", "space_group": "P2_1/c", "property": "Bader charges", "method": {"name": "r²SCAN+rVV10, with Bader's analysis of the density", "program": "our DFT code", "known_error": "In our tests on over 100 crystals, our DFT code's and VASP's mean charges of an element differed by 0.01 e in the median, and by about 0.3 e at most, in perchlorates, where our DFT code's match a calculation with all the electrons."}, "notes": ["Sites are numbered by element in the order of the structure's list, and are given only where an element's atoms differ by 0.05 e or more.", "A Bader charge is not an oxidation state: in a salt it's usually smaller, and in an alloy it also counts how the atoms share the space.", "Our own script averages the atoms' charges, and gives any maximum of the density on a bond between two like atoms of a non-metal or metalloid to those atoms.", "Electrons between the atoms, as in an electride, count as an atom's unless the density has a maximum there.", "The values leave out spin–orbit coupling."], "caution": "The crystal's structure or ground state is in some doubt; see the notes after the results.", "structure": {"cell": {"a": 7.549, "b": 8.34, "c": 13.184, "beta": 124.51}, "sites": [["Ba", "4e", 0.1418, 0.1757, 0.4406], ["Ba", "4e", 0.2727, 0.7045, 0.4403], ["Ba", "4e", 0.3894, 0.0463, 0.267], ["Pt", "2a", 0, 0, 0], ["As", "4e", 0.2119, 0.0881, 0.75], ["N", "2d", 0.5, 0, 0.5]], "relaxed_in": "r²SCAN+rVV10", "starting_structure": "a calculated one from the Alexandria database"}, "values": {"mean_charges_e": {"Ba": 1.21, "Pt": -1.65, "As": -1.87, "N": -1.84}, "charges_of_unlike_sites_e": {"Ba1": 1.23, "Ba2": 1.21, "Ba3": 1.17}, "mean_basin_volumes_Å3": {"Ba": 31.0, "Pt": 41.0, "As": 47.1, "N": 20.7}}, "ground_state": {"method": "r²SCAN+rVV10", "program": "our DFT code", "energy_above_hull_meV_per_atom": 63, "magnetic_order": "ferromagnetic", "kind_of_order_is_decided_in_this_method": false}, "notes_on_the_results": {"notes": ["The remaining notes are on the crystal's structure and ground state.", "The magnetic order is undecided, since a rougher run with opposed spins, which are slight within the atomic spheres, ended near or below parallel spins and wasn't followed up. DFT often gives a metal weak moments that the real one lacks, so this one's may not be real.", "The ground state's bands, in r²SCAN+rVV10, touch or overlap only slightly, and that functional can close a real gap."]}, "run_times": {"this_property": ["Our DFT code, r²SCAN+rVV10 single point with Bader charges (20 atoms, 140 k-points, spin-polarised): 2.9 min on 16 vCPUs (Intel Xeon)."]}}